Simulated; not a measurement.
{"material": "amorphous SiO₂/largely crystalline HfO₂ with an oxide layer of 75% Pr and 25% Zr", "family": "dipole layers between amorphous silica and largely crystalline hafnia", "design": {"dopant": "Zr", "codopant": "Pr", "share": 75}, "added_cations_1e14_per_cm2": {"Pr": 5.44, "Zr": 1.81}, "method": "Learned potentials made this structure. NEP89 quenched the two films, and PET-MAD relaxed them, and then, with every mass set to 25 u, melted the middle of the stack at 5000 K, held it at 3200 K for 4.5 ps, cooled it to 1400 K in 9 ps and then to 100 K, and relaxed it. r²SCAN in our DFT code at 500 eV (PAW, Γ point, dipole correction) then relaxed it for up to 12 steps, towards 0.12 eV/Å. Atoms tagged 0 stayed where the potentials put them, and those tagged 2 moved as one body. The undoped stacks' and crystalline oxides' values were calculated beforehand in our DFT code, with the same PAW files. A threshold shift is the vacuum step of a blank, which is the same stack with a layer of HfO₂, less this stack's. The learned potential is poor for open 4f shells, so it melted La in place of Pr, and only the DFT relaxation tells the two apart. There Pr is trivalent, with its 4f electrons held in the core, so their levels are left out of the gap.", "check_against_measurements": "This method missed its check: for six elements, differences between mean shifts were 0.32 V off, where 0.25 was allowed and predicting no change gives 0.44. That supports a large change's direction, and not its size. The other quantities are unchecked. No measured shift was compared for Pr. No measured shift was compared for Zr.", "limits": "There is no silicon channel, gate metal or fixed charge, and the layer was put at the interface by hand. The potentials have no explicit long-range electrostatics. PET-MAD's energies favour large dipoles more than r²SCAN's do, so it probably exaggerates differences between layers. The slab's free faces can set its gap. The melt's height is fixed by an assumed volume for each oxide, which the added thickness mostly repeats.", "note": "This is one small glass. Its step scatters from glass to glass by 0.6 to 1.2 V, depending on the layer, so only the mean of many is a prediction. A state's shares are as our DFT code divides it among the atoms, and another division would give other shares.", "caution": "Some of these results are doubtful; see the notes after them.", "zero_of_the_shifts": "The blank only adds HfO₂ to HfO₂, which should shift nothing, yet its vacuum step lies 0.26 ± 0.05 V from that of the stack with no layer, for an unknown cause. So the zero of these shifts is unsure by about that much, and those from the blank were mostly more negative than the measured ones.", "threshold_shift_of_all_cells_V": {"mean": -0.411, "standard_error": 0.062, "cells": 128, "mean_from_the_stack_with_no_layer": -0.146}, "r2SCAN": {"vacuum_step_hafnia_less_silica_eV": -1.139, "slab_gap_eV": 4.012, "highest_filled_state_shares": {"Si": 0.04, "O": 0.95, "Hf": 0.0, "Pr": 0.01, "Zr": 0.0}, "lowest_empty_state_shares": {"Si": 0.01, "O": 0.4, "Hf": 0.09, "Pr": 0.1, "Zr": 0.41}, "threshold_shift_V": -0.387, "largest_force_left_eV_per_angstrom": 0.095, "dopants": {"Pr": {"effective_coordination_number": 5.78, "oxygen_bond_angstrom": 2.443, "share_of_its_oxygens_on_Si": 0.35, "share_of_its_oxygens_on_Hf": 0.62}, "Zr": {"effective_coordination_number": 4.99, "oxygen_bond_angstrom": 2.066, "share_of_its_oxygens_on_Si": 0.2, "share_of_its_oxygens_on_Hf": 0.6}}, "Si_O_Si_bridges": 43, "oxygens_on_one_Si": 10, "O_O_bonds": 0}, "structure_from_the_learned_potentials": {"cell_angstrom": [10.5, 10.5, 30.0], "elements": "Si Si O O Si O Si O Si Si O O O O O O Si O O Si O O Si O O O O O Si O O O O Si O O Si Si O O Si O Si Si O O Si Si O O O O O O Si O O O O O O O Si O O Si O Si Si O O Si O O O Hf Hf O Hf Hf O Hf Hf O O O O O O Hf O O O O O O O O O Hf Hf O O O Hf Hf O O O Hf O O O O Hf O Hf O O Hf Hf O Hf Hf Hf Hf O O O O O Hf O Hf O O O O O Hf O O O Hf O Pr Zr Zr Pr O Pr O O O O O Pr Pr O O O O O Pr O", "tags": "101011110001111000100001101100000001100111100011101010011100011000010001112212221112122122111221222121121112122221211122121121211122221121211122111111111111111111111", "positions_angstrom": [[1.117, 4.06, 13.45], [3.743, 7.962, 6.466], [9.921, 7.794, 12.991], [6.683, 7.696, 8.361], [9.537, 6.34, 12.322], [1.253, 7.826, 9.79], [0.286, 10.385, 17.024], [2.708, 5.622, 9.498], [7.82, 4.75, 7.519], [2.595, 2.684, 7.796], [5.491, 1.182, 6.633], [2.928, 0.675, 13.06], [8.294, 7.432, 15.26], [0.289, 1.417, 16.493], [6.613, 10.044, 10.532], [7.615, 5.301, 9.038], [2.109, 6.927, 8.776], [10.08, 1.79, 8.632], [6.343, 6.425, 10.844], [6.416, 6.373, 9.246], [4.412, 10.348, 8.595], [3.906, 3.559, 8.115], [4.159, 0.345, 7.058], [8.497, 10.158, 12.822], [4.556, 2.808, 13.018], [9.396, 4.462, 7.356], [5.55, 0.675, 13.673], [4.556, 0.991, 11.056], [6.806, 7.455, 6.75], [1.114, 6.364, 7.644], [6.284, 1.548, 9.129], [2.072, 2.208, 9.232], [2.573, 7.153, 5.614], [4.028, 4.717, 9.236], [5.128, 5.672, 8.583], [9.956, 2.534, 10.881], [10.132, 7.988, 9.877], [6.64, 1.864, 7.564], [7.368, 5.939, 6.494], [2.627, 4.585, 12.945], [1.411, 0.953, 12.549], [0.047, 5.126, 12.725], [9.832, 9.347, 12.453], [9.496, 8.738, 6.822], [3.752, 9.564, 6.166], [1.523, 3.654, 7.122], [4.395, 1.181, 12.648], [0.598, 1.887, 9.94], [4.265, 4.144, 10.75], [0.493, 5.216, 5.426], [7.09, 3.73, 11.624], [6.892, 3.44, 7.287], [0.801, 4.056, 15.024], [9.544, 8.254, 8.383], [1.056, 6.641, 6.052], [9.56, 6.682, 10.705], [9.857, 9.285, 10.812], [1.252, 0.765, 10.948], [3.296, 7.754, 8.031], [2.926, 1.389, 6.905], [8.011, 1.134, 7.166], [0.534, 10.216, 13.15], [4.112, 4.262, 12.375], [10.473, 7.84, 5.869], [5.292, 7.533, 6.134], [9.605, 1.288, 7.138], [10.063, 10.273, 6.756], [5.422, 0.296, 9.83], [0.107, 3.94, 6.418], [7.954, 8.522, 6.279], [10.096, 2.412, 6.03], [6.728, 5.249, 11.938], [0.512, 3.748, 18.614], [8.549, 9.278, 20.679], [1.916, 4.041, 22.757], [8.636, 0.54, 24.138], [6.855, 2.311, 19.046], [4.634, 7.546, 22.563], [3.389, 0.542, 24.148], [6.05, 2.292, 23.038], [3.168, 0.251, 18.746], [9.17, 7.346, 17.041], [1.873, 9.246, 19.164], [9.887, 4.044, 22.552], [0.124, 2.249, 20.906], [9.886, 0.543, 22.556], [4.685, 2.295, 24.514], [3.145, 7.75, 18.649], [4.635, 0.546, 22.56], [0.803, 5.792, 23.038], [5.744, 8.142, 14.876], [5.817, 5.843, 20.932], [8.589, 5.828, 20.56], [9.884, 7.543, 22.553], [1.915, 7.544, 22.758], [6.552, 2.693, 17.12], [9.933, 2.295, 24.512], [7.493, 9.293, 24.562], [7.493, 5.788, 24.567], [7.012, 9.442, 19.234], [6.05, 9.292, 23.04], [4.865, 6.194, 16.456], [3.305, 2.379, 20.266], [2.243, 2.292, 24.574], [9.696, 7.564, 20.446], [9.792, 0.418, 20.455], [5.763, 7.573, 18.981], [2.244, 9.293, 24.573], [0.595, 9.292, 20.895], [3.388, 7.542, 24.15], [7.165, 0.542, 22.747], [4.635, 4.05, 22.563], [1.915, 0.542, 22.76], [8.271, 7.66, 18.853], [0.802, 2.292, 23.042], [5.695, 0.574, 18.997], [7.086, 5.897, 19.248], [3.279, 5.777, 20.437], [9.934, 9.288, 24.513], [8.639, 7.539, 24.139], [9.941, 4.099, 20.345], [7.492, 2.29, 24.561], [4.306, 0.566, 20.443], [4.358, 7.521, 20.457], [0.802, 9.291, 23.041], [5.047, 4.242, 16.999], [7.165, 4.042, 22.748], [4.205, 2.615, 16.115], [0.332, 0.184, 18.711], [5.754, 4.269, 18.954], [7.162, 7.54, 22.754], [3.388, 4.042, 24.149], [9.934, 5.79, 24.51], [8.638, 4.04, 24.137], [0.564, 5.799, 20.77], [5.853, 2.385, 20.88], [4.685, 5.793, 24.524], [6.67, 9.389, 17.204], [2.242, 5.793, 24.569], [4.325, 4.091, 20.455], [0.327, 7.786, 18.753], [8.222, 0.841, 19.26], [4.687, 9.295, 24.519], [6.048, 5.79, 23.046], [1.039, 2.475, 13.001], [7.598, 9.778, 14.966], [6.57, 6.376, 15.187], [6.004, 2.346, 14.97], [7.936, 1.558, 11.244], [7.482, 5.859, 17.157], [9.604, 3.553, 16.487], [3.24, 9.254, 20.748], [6.209, 4.321, 15.108], [7.972, 5.95, 12.813], [5.783, 9.317, 20.894], [1.71, 9.605, 16.962], [4.562, 8.551, 16.852], [1.715, 5.813, 18.436], [9.559, 9.416, 16.6], [7.824, 1.702, 15.017], [5.302, 5.315, 12.839], [3.375, 4.187, 18.148], [10.318, 5.806, 16.928], [2.356, 2.13, 17.759], [8.325, 3.731, 19.187]]}, "structure_after_r2SCAN": {"cell_angstrom": [10.5, 10.5, 30.0], "elements": "Si Si O O Si O Si O Si Si O O O O O O Si O O Si O O Si O O O O O Si O O O O Si O O Si Si O O Si O Si Si O O Si Si O O O O O O Si O O O O O O O Si O O Si O Si Si O O Si O O O Hf Hf O Hf Hf O Hf Hf O O O O O O Hf O O O O O O O O O Hf Hf O O O Hf Hf O O O Hf O O O O Hf O Hf O O Hf Hf O Hf Hf Hf Hf O O O O O Hf O Hf O O O O O Hf O O O Hf O Pr Zr Zr Pr O Pr O O O O O Pr Pr O O O O O Pr O", "tags": "101011110001111000100001101100000001100111100011101010011100011000010001112212221112122122111221222121121112122221211122121121211122221121211122111111111111111111111", "positions_angstrom": [[1.112, 4.134, 13.536], [3.743, 7.962, 6.466], [9.879, 7.849, 12.992], [6.683, 7.696, 8.361], [9.515, 6.385, 12.34], [1.263, 7.831, 9.788], [-0.026, 10.595, 16.562], [2.704, 5.62, 9.492], [7.82, 4.75, 7.519], [2.595, 2.684, 7.796], [5.491, 1.182, 6.633], [2.863, 0.766, 13.055], [7.912, 7.684, 14.891], [-0.022, 1.634, 16.071], [6.544, 10.114, 10.629], [7.615, 5.301, 9.038], [2.109, 6.927, 8.776], [10.08, 1.79, 8.632], [6.352, 6.487, 10.828], [6.416, 6.373, 9.246], [4.412, 10.348, 8.595], [3.906, 3.559, 8.115], [4.159, 0.345, 7.058], [8.525, 10.279, 12.713], [4.474, 2.9, 12.932], [9.396, 4.462, 7.356], [5.455, 0.775, 13.564], [4.438, 1.075, 10.975], [6.806, 7.455, 6.75], [1.114, 6.364, 7.644], [6.284, 1.548, 9.129], [2.072, 2.208, 9.232], [2.573, 7.153, 5.614], [4.028, 4.717, 9.236], [5.128, 5.672, 8.583], [9.954, 2.73, 10.82], [10.143, 7.992, 9.878], [6.64, 1.864, 7.564], [7.368, 5.939, 6.494], [2.577, 4.684, 12.918], [1.332, 1.038, 12.584], [-0.013, 5.185, 12.863], [9.833, 9.4, 12.436], [9.496, 8.738, 6.822], [3.752, 9.564, 6.166], [1.523, 3.654, 7.122], [4.296, 1.276, 12.557], [0.574, 1.981, 9.935], [4.255, 4.161, 10.736], [0.493, 5.216, 5.426], [6.976, 3.762, 11.639], [6.892, 3.44, 7.287], [0.939, 4.121, 15.131], [9.544, 8.254, 8.383], [1.056, 6.641, 6.052], [9.58, 6.685, 10.718], [9.893, 9.292, 10.802], [1.145, 0.863, 10.988], [3.296, 7.754, 8.031], [2.926, 1.389, 6.905], [8.011, 1.134, 7.166], [0.527, 10.249, 13.17], [4.046, 4.366, 12.332], [10.473, 7.84, 5.869], [5.292, 7.533, 6.134], [9.605, 1.288, 7.138], [10.063, 10.273, 6.756], [5.388, 0.334, 9.845], [0.107, 3.94, 6.418], [7.954, 8.522, 6.279], [10.096, 2.412, 6.03], [6.696, 5.296, 11.902], [0.279, 3.954, 18.208], [8.195, 9.509, 20.273], [1.525, 4.302, 22.31], [8.245, 0.801, 23.692], [6.548, 2.54, 18.695], [4.243, 7.806, 22.116], [2.998, 0.803, 23.701], [5.659, 2.552, 22.591], [2.783, 0.538, 18.281], [8.843, 7.573, 16.645], [1.53, 9.502, 18.698], [9.496, 4.305, 22.105], [-0.226, 2.474, 20.472], [9.494, 0.804, 22.109], [4.294, 2.556, 24.068], [2.779, 7.979, 18.199], [4.244, 0.807, 22.113], [0.412, 6.053, 22.591], [5.37, 8.362, 14.451], [5.431, 6.138, 20.485], [8.234, 6.034, 20.021], [9.493, 7.804, 22.106], [1.524, 7.805, 22.311], [6.348, 2.847, 16.755], [9.542, 2.556, 24.065], [7.102, 9.554, 24.115], [7.102, 6.049, 24.12], [6.649, 9.728, 18.83], [5.659, 9.553, 22.593], [4.504, 6.407, 16.029], [2.942, 2.647, 19.858], [1.851, 2.553, 24.127], [9.344, 7.799, 19.991], [9.449, 0.635, 20.013], [5.374, 7.865, 18.525], [1.852, 9.554, 24.126], [0.241, 9.527, 20.44], [2.996, 7.803, 23.703], [6.774, 0.803, 22.3], [4.244, 4.31, 22.116], [1.524, 0.803, 22.313], [7.904, 7.963, 18.419], [0.411, 2.553, 22.595], [5.336, 0.858, 18.593], [6.673, 6.255, 18.809], [2.903, 6.041, 20.03], [9.543, 9.549, 24.066], [8.248, 7.799, 23.692], [9.639, 4.315, 19.892], [7.101, 2.55, 24.114], [3.908, 0.843, 19.989], [3.967, 7.782, 20.021], [0.41, 9.552, 22.594], [4.785, 4.493, 16.637], [6.774, 4.303, 22.301], [3.961, 2.88, 15.793], [-0.062, 0.358, 18.242], [5.528, 4.491, 18.565], [6.771, 7.801, 22.308], [2.996, 4.303, 23.702], [9.543, 6.05, 24.062], [8.247, 4.3, 23.69], [0.206, 6.059, 20.303], [5.49, 2.662, 20.466], [4.294, 6.054, 24.077], [6.271, 9.703, 16.797], [1.851, 6.054, 24.122], [3.96, 4.353, 19.981], [-0.035, 8.009, 18.283], [7.864, 1.033, 18.852], [4.296, 9.556, 24.072], [5.657, 6.051, 22.599], [0.978, 2.558, 13.053], [7.244, 9.948, 14.64], [6.212, 6.61, 14.788], [5.924, 2.554, 14.733], [7.949, 1.662, 11.28], [7.104, 6.119, 16.779], [9.227, 3.7, 16.274], [2.862, 9.52, 20.291], [6.054, 4.524, 14.863], [7.938, 5.971, 12.769], [5.408, 9.566, 20.459], [1.394, 9.8, 16.495], [4.179, 8.779, 16.413], [1.364, 6.043, 18.017], [9.243, 9.629, 16.132], [7.764, 2.025, 14.568], [5.22, 5.467, 12.743], [3.132, 4.485, 17.824], [9.918, 5.987, 16.514], [2.038, 2.477, 17.185], [8.164, 3.789, 18.649]]}, "notes_on_the_results": {"known_limit": "Where our DFT code holds a lanthanide's 4f shell in the core, it uses pslibrary's PAW files with an added f projector. That projector was set by agreement with VASP, so a repeat in VASP isn't wholly independent. "}, "run_times": ["melt and quench of 2 cells with the learned potential PET-MAD, 64 runs (165 atoms): 2,134 to 5,197 s each on 4 vCPUs (AMD EPYC, Intel Xeon).", "r²SCAN relaxation in our DFT code, 128 runs (165 atoms): 143 to 984 s each on 16 vCPUs (AMD EPYC, Intel Xeon).", "HSE06 single point in our DFT code, 4 runs (165 atoms): 661 to 1,002 s each on 16 vCPUs (AMD EPYC, Intel Xeon)."]}